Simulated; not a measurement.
{"formula": "Rb2SrSn2Te4", "space_group": "C2/m", "property": "orbital make-up of the electronic states", "method": {"name": "r²SCAN+rVV10, with Löwdin's projections of the states", "program": "our DFT code", "known_error": "In our tests on 61 crystals, our DFT code and VASP agreed within 0.05 eV on a centre and 1 point on a share nine times in ten, but another choice of orbitals often changes a share by 10 to 60% of itself, and typically moves a centre by 0.1 eV, or by 0.3 for an early metal's d and 0.7 for a metal's p."}, "notes": ["Our DFT code projects the states on free atoms' orbitals, made orthogonal by Löwdin's method, and our own script averages over energy, so counts and shares are approximate.", "A shell's centre is the mean energy of the middle 80% of its filled states, over all its element's atoms, and its marks are the means around their 10% and 90% points. Its count includes its share of the bonds, so a formally empty shell has one too.", "Energies are from the valence-band top, and states are counted down to −17 eV. A shell may have gaps between its marks, so its centre is a mean and needn't be a level. Weight in a distant band can pull a mark far out, and the centre too.", "The shares of the highest filled and the lowest empty state are means over any states that are degenerate with them. Those within 0.3 eV can differ, since a flatter band nearby can outweigh that state.", "The rest of the states lies in shells that aren't named, such as most elements' outer s, or in no orbital, as between the atoms. Most metals' empty p shells aren't projected on, so their neighbours' counts and shares take in part of that weight.", "The empty d shell of Sr is projected on for the shares, and not for the counts.", "The d shell of Sr is wide enough to take in part of the neighbours' states, so its weight in the filled states can be too high.", "These states are calculated without spin–orbit coupling, which would split Rb 4p, Sn 5p and Te 5p.", "The remaining notes are on the crystal's structure and ground state.", "Without spin–orbit coupling, a narrow gap in r²SCAN+rVV10 of a compound of Sb, Te, Hg or Tl can be too wide as well as too narrow."], "structure": {"cell": {"a": 18.611, "b": 4.457, "c": 9.329, "beta": 118.39}, "sites": [["Rb", "4i", 0.1145, 0, 0.5457], ["Sr", "2a", 0, 0, 0], ["Sn", "4i", 0.2962, 0, 0.946], ["Te", "4i", 0.197, 0, 0.2618], ["Te", "4i", 0.4568, 0, 0.2148]], "relaxed_in": "r²SCAN+rVV10", "starting_structure": "a calculated one from the Alexandria database"}, "values": {"filled_shells": {"Rb 4p": {"electrons_per_atom": 6.0, "centre_eV": -11.81, "lower_mark_eV": -12.0, "upper_mark_eV": -11.5}, "Sn 5s": {"electrons_per_atom": 1.7, "centre_eV": -6.54, "lower_mark_eV": -10.2, "upper_mark_eV": -1.1}, "Sn 5p": {"electrons_per_atom": 2.2, "centre_eV": null, "lower_mark_eV": null, "upper_mark_eV": -1.2}, "Te 5s": {"electrons_per_atom": 1.8, "centre_eV": -10.74, "lower_mark_eV": -11.5, "upper_mark_eV": -8.5}, "Te 5p": {"electrons_per_atom": 4.8, "centre_eV": -2.05, "lower_mark_eV": -3.8, "upper_mark_eV": -1.0}}, "shares_within_0.3_eV_of_the_valence_band_top_percent": {"Te 5p": 60, "Sn 5s": 24, "Sn 5p": 9, "Sr 4d": 3, "Te 5s": 1, "the rest": 4}, "shares_within_0.3_eV_of_the_conduction_band_bottom_percent": {"Sn 5p": 50, "Te 5p": 20, "Sn 5s": 12, "Te 5s": 7, "Sr 4d": 1, "the rest": 10}, "shares_of_the_highest_filled_state_percent": {"Te 5p": 62, "Sn 5s": 24, "Sn 5p": 10, "Sr 4d": 1, "the rest": 4}, "shares_of_the_lowest_empty_state_percent": {"Sn 5p": 53, "Te 5p": 13, "Sn 5s": 12, "Te 5s": 9, "Sr 4d": 2, "the rest": 12}}, "ground_state": {"method": "r²SCAN+rVV10", "program": "our DFT code", "energy_above_hull_meV_per_atom": 7, "magnetic_order": "none"}, "notes_on_the_results": {"notes": ["Part of Sn 5p lies far down, among the s bands, which pull its lower mark down to −9.8 eV, and can pull its centre too, which comes out at −3.48 eV, so neither is given as a value.", "The highest energy at which Rb 4p holds most of the states is −11.64 eV, with no empty range between that and the next filled states."]}, "run_times": {"this_property": ["Our DFT code, r²SCAN+rVV10 single point with density of states, 2 runs (9 atoms, 196 k-points, 1,183-point k-mesh for the density of states): 27 to 57 s each on 16 vCPUs.", "Of these, the runs added for the analysis of the shells (methods run: r²SCAN+rVV10) used 7.2 vCPU-minutes.", "Of these, the runs added for the analysis of the band edges (methods run: r²SCAN+rVV10) used 15 vCPU-minutes.", "A calculation may also rest on runs that weren't added for it."]}}